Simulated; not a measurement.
{"formula": "Ni2Au2In", "space_group": "P4/mbm", "property": "electric field gradients and quadrupole couplings", "method": {"name": "r²SCAN", "program": "our DFT code", "known_error": "These runs use's own PAW data, which differ from the ground state's."}, "notes": ["The gradients are for atoms at rest. Vzz is the tensor's principal value of largest size. A coupling is the size of eQVzz/h, for the isotope's tabulated quadrupole moment Q (Stone, IAEA, INDC(NDS)-0833, 2021).", "Spin–orbit coupling is left out, which can move the gradients at and beside Au and In. In our tests it moved some heavy elements' by next to nothing, and Bi's in Bi₂Se₃ by over half."], "caution": "Some of these results are doubtful; see the notes after them.", "values": {"sites": {"Ni": {"Vzz_1e21_V_per_m2": -2.44, "asymmetry": 0.85, "isotope": "61Ni", "quadrupole_coupling_size_MHz": 9.57, "highest_NQR_line_MHz": 5.34}, "Au": {"Vzz_1e21_V_per_m2": 18.6, "asymmetry": 0.55, "Vzz_axis": "at right angles to c", "isotope": "197Au", "quadrupole_coupling_size_MHz": 246, "highest_NQR_line_MHz": 129}, "In": {"Vzz_1e21_V_per_m2": 21.9, "asymmetry": 0.0, "isotope": "115In", "quadrupole_coupling_size_MHz": 409, "highest_NQR_line_MHz": 68.2}}}, "structure": {"cell": {"a": 6.521, "c": 3.686}, "sites": [["Ni", "4g", 0.1282, 0.6282, 0], ["Au", "4h", 0.3353, 0.8353, 0.5], ["In", "2a", 0, 0, 0]], "relaxed_in": "r²SCAN", "starting_structure": "a calculated one from the Alexandria database"}, "ground_state": {"method": "r²SCAN", "program": "our DFT code", "energy_above_hull_meV_per_atom": 113, "magnetic_order": "none"}, "notes_on_the_results": {"notes": ["By Löwdin's projections in our DFT code, Au's d orbitals hold 9.70 electrons, and dxy + dx²−y² − (dxz + dyz)/2 − dz² is 0.00, with z along the axis of Vzz. These counts move charge from anions to cations, so they compare only between sites with like neighbours, and to about 0.03 electron. A positive imbalance makes Vzz more positive, but uneven p orbitals, which aren't counted, often outweigh it.", "The gradient at Au is less sure than the known error says. Those of linear gold(I) were 11 to 38% too small, and those of square-planar gold(III) up to 1.9 mm/s off, most of all where the measured one is near zero.", "The gradient at Ni is less sure than the known error says. In our repeats of gradients over 0.3 × 10²¹ V/m² that passed our other checks, our DFT code's and VASP's sizes differed by over a quarter at 17 of 48 sites of Ni, against 4% of the sites of most other elements.", "At Ni and In, a coarser mesh of k-points may change the gradient by up to a quarter, or by 0.04 × 10²¹ V/m² where it is small.", "Where the asymmetry is near 1, Vzz's sign and axis say little."]}, "run_times": {"this_property": ["Our DFT code, r²SCAN single point with electric field gradients (10 atoms, 2,430 k-points): 2.1 min on 4 vCPUs (Intel Xeon).", "Our DFT code, r²SCAN single point with electric field gradients on a coarser k-mesh as a check (10 atoms, 1,176 k-points): 1.8 min on 4 vCPUs (Intel Xeon).", "Our DFT code, r²SCAN single point (10 atoms, 576 k-points): 58 s on 4 vCPUs (Intel Xeon).", "Together these used 19 vCPU-minutes."]}}